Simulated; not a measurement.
{"formula": "Li4CuOsO6", "space_group": "C2", "property": "refractive index and optical absorption", "method": {"name": "r²SCAN by independent particles, moved to HSE06's gap, without excitons, local fields, phonons or spin–orbit coupling", "program": "dft", "known_error": "We have no test on magnets, and in our tests on 54 other crystals with direct gaps over 1.2 eV, it missed the refractive index measured below the gap by 3% on average."}, "notes": ["Spin–orbit coupling, which is left out, may change the gap and this spectrum.", "The onsets share the error of HSE06's gap. In our tests on 44 magnetic insulators of 3d metals, HSE06 missed the measured gap, mostly an edge of absorption, by 0.7 eV on average, and was usually too wide.", "Coordinates of k are in the reciprocal axes of the conventional cell.", "The remaining notes are on the crystal's structure and ground state.", "r²SCAN binds monovalent Cu in oxides too weakly against divalent Cu and the metal, by about 0.1 eV for each Cu atom in our test against measurement. So it makes Cu₂O unstable against CuO and Cu, though the real one is stable.", "The magnetic orders were compared without spin–orbit coupling, which is strong on Os, and can change which is lowest.", "r²SCAN can choose the wrong magnetic order, or give one to a crystal that really has none."], "caution": "Some of these results are doubtful; see the notes after them.", "values": {"refractive_index_at_long_wavelengths": 2.82, "electronic_permittivity": 8.06, "refractive_index_at_589_nm": 1.05, "refractive_index_at_589_nm_by_polarisation": {"along b": 0.49, "along a": 0.84, "perpendicular to the ab plane": 1.83}, "birefringence_at_long_wavelengths": 0.755, "birefringence_at_589_nm": 1.34, "abbe_number": null, "onset_of_direct_absorption_at_1_per_μm_eV": 1.39, "onset_above_band_gap_eV": 0.12, "onset_of_direct_absorption_at_10_per_μm_eV": 1.45, "direct_absorption_at_589_nm_per_μm": 40, "efficiency_of_an_ideal_solar_cell_0.5_μm_thick_by_direct_absorption_percent": 26.6}, "structure": {"cell": {"a": 5.082, "b": 8.801, "c": 5.029, "beta": 109.8}, "sites": [["Li", "2a", 0, 0, 0], ["Li", "2a", 0, 0.3219, 0], ["Li", "2a", 0, 0.6725, 0], ["Li", "2b", 0, 0.1639, 0.5], ["Cu", "2b", 0, 0.8311, 0.5], ["Os", "2b", 0, 0.4974, 0.5], ["O", "4c", 0.2396, 0.4923, 0.2711], ["O", "4c", 0.2284, 0.6584, 0.7337], ["O", "4c", 0.2439, 0.3417, 0.7317]], "relaxed_in": "r²SCAN", "starting_structure": "a calculated one from the Open Quantum Materials Database"}, "ground_state": {"method": "r²SCAN", "program": "dft", "energy_above_hull_meV_per_atom": 16, "magnetic_order": "ferrimagnetic"}, "notes_on_the_results": {"notes": ["Every transition is moved up by 0.76 eV, which makes the least direct gap 1.39 eV, as in HSE06. The band gap in HSE06 is 1.28 eV, and without phonons nothing is absorbed between the two.", "The transition across r²SCAN's least direct gap, at a point near k = (0.4, 0.6, 0.11), is weak: its Kane energy 2|p|²/m is 0.09 eV, as a mean over polarisations. No transition at that point up to 3.0 eV higher has a mean Kane energy of 1 eV. But absorption is strong just above that gap, so the transition across the least direct gap doesn't describe the edge.", "The polarisations' onsets lie close together: their spread, from where one reaches 1 per μm to where all do, is 0.03 eV.", "Up to 8 eV, the mean ε₂, smoothed by 0.1 eV, has peaks of 16 at 1.7 eV, 3.9 at 3.3 eV and 5.0 at 4.3 eV.", "Light of 589 nm lies above the direct gap, so the index there is the real part of a complex one, which we haven't tested and which can change fast with the wavelength. The mean index doesn't rise from 656 nm to 486, where it is 2.26 and 1.95, so it has no Abbe number.", "The mean indices, the absorption, its onsets and the efficiency are from n and k averaged over the three principal polarisations, whose permittivities are the eigenvalues of the complex tensor. The electronic permittivity is the mean of those eigenvalues in the static limit, and so needn't be the mean index squared. At 589 nm the three polarisations have indices of 0.49, 0.84 and 1.83, and coefficients 4πk/λ of 63, 56 and 2.1 per μm. Where the polarisations differ much, a real film or powder can be far from their mean, depending on its grains' size and orientation. For the first polarisation, ε₁ is negative, and a flat face would reflect 82% of the light, so the coefficient says how fast light dies away inside the crystal, and not how much of a beam is absorbed. For the second polarisation, ε₁ is negative, and a flat face would reflect 67% of the light, so the coefficient says how fast light dies away inside the crystal, and not how much of a beam is absorbed. Strong transitions at lower photon energies push at least one polarisation's ε₁ near or below zero there. Local fields and those transitions' lifetimes would move and weaken that resonance, so the values at this wavelength are only rough.", "Sunlight (AM1.5G) offers 36.5 mA/cm² above the band gap of 1.28 eV, of which a film 500 nm thick on a mirror, with no reflection at its front, absorbs 29.6 by direct transitions. With only the radiative loss of a perfect absorber with that gap, a film's efficiency would be 26.6%. That is as uncertain as the absorption near the edge.", "The shift exceeds the gap that it corrects, so the strength of the absorption near the edge is uncertain. Where that absorption is strong, the index is uncertain too, even at long wavelengths. In a magnet one shift for all transitions is crude, and those within an ion's own shell, which colour many such crystals, are missing. If p, d or f levels of Os form a band edge, spin–orbit coupling mixes them, which can brighten a weak or forbidden transition, though not one that parity forbids.", "HSE06 can hold up moments and open a false gap in a compound of a 4d or 5d metal that is really a metal, as many ruthenates and molybdates are.", "The remaining notes are on the crystal's structure and ground state.", "Without a U, the gap in r²SCAN of a compound with moments on an open d shell can be several times too narrow."]}, "run_times": {"this_property": ["HSE06 single point with band energies (12 atoms, 4×4×4 k-mesh, bands at 5 k-points, spin-polarised): 51 s on 16 vCPUs (Intel Xeon).", "r²SCAN single point with independent-particle optics (12 atoms, 360 k-points, 180-point k-mesh for the optics, 75 bands, k·p interpolation between the k-points, spin-polarised): 59 s on 16 vCPUs (Intel Xeon).", "r²SCAN single point with independent-particle optics (12 atoms, 360 k-points, 1 k-point for the optics, 20 empty bands, spin-polarised): 57 s on 16 vCPUs (Intel Xeon).", "Together these used 45 vCPU-minutes."]}}